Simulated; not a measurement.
{"formula": "CaYAlO4", "space_group": "I4mm", "property": "refractive index and optical absorption", "method": {"name": "r²SCAN by independent particles, moved to HSE06's gap, without excitons, local fields, phonons or spin–orbit coupling", "program": "dft", "known_error": "In our tests on 54 crystals with direct gaps over 1.2 eV, it missed the refractive index measured below the gap by 3% on average, while Abbe numbers were about a quarter too high, and absorption near the edge was often only half the measured."}, "notes": ["Coordinates of k are in the reciprocal axes of the conventional cell.", "The remaining notes are on the crystal's structure and ground state.", "The gap in r²SCAN is typically 20 to 30% too narrow, by our tests."], "structure": {"cell": {"a": 3.639, "c": 11.803}, "sites": [["Ca", "2a", 0, 0, 0], ["Y", "2a", 0, 0, 0.2847], ["Al", "2a", 0, 0, 0.6378], ["O", "2a", 0, 0, 0.4735], ["O", "2a", 0, 0, 0.8108], ["O", "4b", 0, 0.5, 0.1487]], "relaxed_in": "r²SCAN", "starting_structure": "a calculated one from the Materials Project"}, "values": {"refractive_index_at_long_wavelengths": 1.89, "electronic_permittivity": 3.57, "refractive_index_at_589_nm": 1.92, "refractive_index_at_589_nm_by_polarisation": {"across c": 1.9, "along c": 1.94}, "birefringence_at_long_wavelengths": 0.036, "birefringence_at_589_nm": 0.036, "abbe_number": 50, "onset_of_direct_absorption_at_1_per_μm_eV": 6.24, "onset_above_band_gap_eV": 1.1, "onset_of_direct_absorption_at_10_per_μm_eV": 6.99, "direct_absorption_at_589_nm_per_μm": 0, "efficiency_of_an_ideal_solar_cell_0.5_μm_thick_by_direct_absorption_percent": 0.0}, "measured": ["Measured on CaYAlO4 (I4/mmm): refractive index 1.9077 (at 589 nm, middle principal value).", "Measured on CaYAlO4 (I4/mmm): refractive index 1.929 (at 589 nm, greatest principal value)."], "ground_state": {"method": "r²SCAN", "program": "dft", "energy_above_hull_meV_per_atom": 16, "magnetic_order": "none"}, "notes_on_the_results": {"notes": ["Every transition is moved up by 1.09 eV, which makes the least direct gap 5.75 eV, as in HSE06. The band gap in HSE06 is 5.14 eV, and without phonons nothing is absorbed between the two.", "The transition across r²SCAN's least direct gap, at the zone-boundary point k = (0, 0, 1), is weak: its Kane energy 2|p|²/m is 0.37 eV, as a mean over polarisations (0.55 across c and 0.00 along c). That is summed over the 2 transitions within about 0.03 eV of the lowest. The first transition at that point whose mean Kane energy is 1 eV or more lies 1.17 eV higher.", "Direct absorption that is under 1 per μm, but can still matter in a thick piece, begins at the least direct gap of 5.75 eV.", "Some polarisation reaches 1 per μm at 6.12 eV, and at 6.35 eV all of them do, a spread of 0.23 eV. By axis, it is first reached at 6.12 eV across c and 6.35 eV along c.", "Up to 13 eV, the mean ε₂, smoothed, has peaks of 4.3 at 7.7 eV and 6.2 at 9.2 eV.", "The onsets share the error of HSE06's gap. In our tests on crystals other than halides to which it gave 4 to 6 eV, HSE06 missed 14 measured band gaps by 0.4 eV on average, nearly always too narrow, and 28 edges of absorption by as much, either way."]}, "run_times": {"this_property": ["HSE06 single point with band energies (7 atoms, 75 k-points, bands at 5 k-points): 29 s on 16 vCPUs (Intel Xeon).", "r²SCAN single point with independent-particle optics, 2 runs (7 atoms, 243 k-points): 8 s (1 k-point for the optics, 23 empty bands) and 43 s (29 empty bands) on 4 vCPUs (AMD EPYC).", "Together these used 11 vCPU-minutes."]}}